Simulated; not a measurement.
{"formula": "TeO2", "space_group": "P4_12_12", "property": "point defect", "of": {"defect": "N on O's site"}, "method": {"name": "HSE06 supercell at one k-point, with the atoms relaxed from where r²SCAN left them after a search in PBEsol, and corrected for its size, with r²SCAN's changes of energy in a larger supercell of 96 atoms", "program": "VASP 6.6.1, with our DFT code for the band gap and the permittivities, and pydefect 0.10.1 for the correction", "known_error": "Only two deep acceptors' levels were checked, which were 0.06 and 0.13 eV deeper than measured; those tests had no larger supercell and no relaxation in the hybrid."}, "notes": ["VASP then relaxed the perfect cell and five of the defect's structures in HSE06, on the same lattice. The perfect cell's atoms moved by up to 0.03 Å, which gained 0.11 eV, and the defect's structures were given the same moves beforehand. The valence-band top is the perfect cell's highest level, moved by r²SCAN's step from its k-point to the true top, and the gap of 4.2 eV is HSE06's by our DFT code. These values leave out spin–orbit coupling, which narrows the ground state's gap by 0.09 eV.", "Only the nearest neighbours are listed, so longer bonds may be left out.", "The remaining notes are on the crystal's structure and ground state.", "The gap in r²SCAN is typically 20 to 30% too narrow, by our tests."], "caution": "Some of these results are doubtful; see the notes after them.", "values": {"host_band_gap_eV": 4.16, "stable_charges": null, "transition_levels": [{"charges": "+3/+2", "above_valence_band_eV": 1.16, "below_conduction_band_eV": 3.0}, {"charges": "+2/-1", "above_valence_band_eV": null, "below_conduction_band_eV": null}]}, "structure": {"cell": {"a": 4.845, "c": 7.704}, "sites": [["Te", "4a", 0.0299, 0.0299, 0], ["O", "8b", 0.1389, 0.262, 0.184]], "relaxed_in": "r²SCAN", "starting_structure": "a calculated one from the Materials Project"}, "ground_state": {"method": "r²SCAN", "program": "our DFT code", "energy_above_hull_meV_per_atom": 0, "magnetic_order": "none"}, "notes_on_the_results": {"notes": ["Charges from +3 to −1 were calculated, in a supercell of 48 atoms whose images lie 9.7 Å apart. There, at one mean-value k-point, away from Γ, VASP relaxed 60 defect structures with PBEsol, and then, with r²SCAN, the best at each charge that the defect held. A relaxation stops, often at its first step in the second functional, once it is predicted to gain under 4 meV more in the first or 8 meV in the second, and that gain is counted. One that runs out of steps may have up to 50 meV left. The size correction (after Kumagai and Oba) uses a static permittivity of 20 to 24 by axis. Each of two sites of O had its own search through the charges. The numbers here are for the site O, on which the defect costs least in r²SCAN, to within 0.05 eV, at a charge of +2.", "The study in r²SCAN has these doubts. The closed shell at a charge of +1 came out unstable beside a stable open one, from whose structure it wasn't started. So a lower form or spin of it may have been missed, and its energy and levels aren't settled. The hybrid started only from its structures, so a level beside a charge of +1 isn't settled here either.", "With r²SCAN, VASP also relaxed the states that are stable or nearly so in a larger supercell, of 96 atoms whose images lie 12.4 Å apart, and corrected them likewise. That changed their energies by +0.24 eV at +3, +0.19 eV at +2, +0.07 eV at +1, −0.01 eV at 0 and +0.02 eV at −1. HSE06 wasn't run in that cell, and its energies at those charges are given the same changes.", "As the Fermi level rises through the gap, the defect's charge seems to go from +3 to +2, then −1. (+3/+2) lies 1.16 eV above the valence-band top and 3.00 eV below the conduction-band bottom. (+2/−1) isn't settled, and came out 1.39 eV above the valence-band top and 2.77 eV below the conduction-band bottom. It takes more than one electron at once (negative U), and there the charge +1 lies 0.30 eV higher and 0 lies 0.18 eV higher.", "Counting from the valence-band top, the study from r²SCAN's energies, in the same gap, has (+3/+2) at 1.05 eV; (+2/−1) at 1.34 eV. Not all of that study's levels are settled.", "At a charge of −1, it has 2 Te at 1.90 to 1.96 Å, where O had 2 Te at 1.88 to 2.11 Å. At a charge of +2, with one unpaired electron and 91% of the atoms' spin on one N and one O, it has 1 O at 1.31 Å and 1 Te at 2.07 Å, where O had 2 Te at 1.88 to 2.11 Å (of which 1 Te is now 2.33 Å away), and lies 0.3 Å off the site, and one O atom has moved 1.2 Å towards the defect's site. At a charge of +3, it has 1 O at 1.20 Å, where O had 2 Te at 1.88 to 2.11 Å (of which 2 Te are now 2.16 to 2.64 Å away), and lies 0.3 Å off the site, and one O atom has moved 1.4 Å towards the defect's site.", "The defect's own relaxation in HSE06 gained 0.05 eV at +3, 0.03 eV at +2, 0.03 eV at +1, 0.02 eV at 0 and 0.01 eV at −1.", "The following capture's numbers are only for information, and aren't settled, since one of its two states isn't counted as stable. At a charge of 0 the defect can capture an electron from the conduction-band bottom, which frees 2.95 eV. The atoms then move, by 3.4 amu^½ Å in mass-weighted distance, and give 1.18 eV to phonons, so the emission peaks at 1.78 eV. Of that relaxation, 0.38 eV is the correction for the cell's size, mostly for the ions' polarisation beyond it. The motion and its forces are only those within the cell. By the forces that set off that motion, the phonons' mean energy is 44 meV, and so the Huang–Rhys factor is 27. That makes the band 0.54 eV wide at half its height in the cold, and 0.64 eV at 300 K. The two states' parabolas cross 0.67 eV up, which is the classical barrier to capture without light. Any error in HSE06's gap passes into these energies. This capture is at the level (0/−1), 1.20 eV above the valence-band top and 2.95 eV below the conduction-band bottom. That isn't among the levels above, since the state at a charge of 0 misses being stable by 0.18 eV where it comes nearest. In that state, with one unpaired electron and 79% of the atoms' spin on one N, it has 2 Te at 1.99 to 2.12 Å, where O had 2 Te at 1.88 to 2.11 Å.", "The levels on the other site are only for information, and are from r²SCAN's energies in the first supercell, counted from HSE06's valence-band top. On O it costs 0.01 eV less in mid-gap, and has (+3/+2) at 1.36 eV; (+2/−1) at 1.37 eV.", "HSE06 often makes so wide a gap too narrow, by a few tenths of an eV or, in the widest, by over 2 eV, so levels may lie further from one edge or both than is given, and one just inside the true gap may be missed.", "Another form of this crystal is 1 meV per atom lower, so this one may be unstable to a distortion that this supercell can't hold.", "The remaining notes are on the crystal's structure and ground state.", "The crystal's relaxation began in space group P2_12_12_1 with 12 atoms in the primitive cell, and ended within 0.03 Å of the higher symmetry of space group P4_12_12."]}, "run_times": {"this_property": ["Our DFT code, r²SCAN single point, 2 runs (12 atoms): 14 s (75 k-points) and 18 s (216 k-points) on 4 vCPUs (AMD EPYC).", "Our DFT code, HSE06 single point with band energies (12 atoms, 32 k-points, bands at 3 k-points): 34 s on 16 vCPUs (AMD EPYC).", "Our DFT code, r²SCAN single point with band energies (12 atoms, 96 k-points, bands at 4 k-points): 7 s on 4 vCPUs (AMD EPYC).", "Our DFT code, r²SCAN DFPT Γ-point phonons, permittivity and Born charges with their ground state (12 atoms, 75 k-points, further k-points of its own for the field's response): 28 s on 16 vCPUs (AMD EPYC).", "pydefect, finite-size charge corrections, 70 runs: 2 to 3 s each on 4 vCPUs (AMD EPYC), summing to 2.7 min.", "Its runs, timed or not, include those on the perfect crystal, and the semilocal search for the defect's structures."]}}